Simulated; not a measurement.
{"formula": "SrAs", "space_group": "P-62m", "property": "phonon spectrum", "method": {"name": "harmonic phonons by finite displacements in r²SCAN+rVV10", "program": "The DFT code for the forces and phonopy 4.13 for the interpolation, with our own scripts for the force constants and sums", "known_error": "In our tests of r²SCAN on insulators without moments, the highest optical frequency at Γ, without any longitudinal shift, was typically 1.3% from the measured one (91 crystals) and the entropy at 298 K 1.2% (62), with nine in ten within about 6 and 4%, but one soft polar mode was 30% too low."}, "notes": ["The force constants are from frozen waves at 4 distinct wavevectors, on a superlattice that is at least 12 Å across.", "The LO–TO splitting is from Born charges and ε∞ found by perturbation theory with r²SCAN.", "The sums over the modes are given whether or not the crystal survives to each temperature, and leave out anharmonicity and thermal expansion.", "An instability between the calculated wavevectors could be missed, as could a weak one to a uniform strain.", "The Debye temperature is that of a Debye spectrum with the same mean frequency, and can lie far from the usual one, which rests on the sound waves.", "The dispersion's lines are in the reciprocal axes of the conventional cell, and run from Γ up to the wave that doubles the primitive cell. A point with * is interpolated, which is least sure for the lowest branches, and can make a real mode imaginary. At ζ = 0 the longitudinal modes have their shift for that direction."], "caution": "The crystal's structure or ground state is in some doubt; see the notes after the results.", "values": {"has_imaginary_modes": false, "highest_frequency_cm-1": 244, "optical_frequencies_at_gamma_cm-1": [91, 94, 94, 94, 98, 99, 99, 101, 101, 102, 105, 105, 112, 112, 119, 119, 127, 130, 130, 140, 140, 150, 150, 151, 153, 153, 159, 159, 166, 166, 208, 209, 240], "frequencies_at_zone_boundary_cm-1": {"M": [55, 56, 56, 58, 64, 80, 88, 89, 104, 106, 106, 107, 109, 113, 113, 113, 113, 116, 116, 119, 120, 120, 121, 141, 145, 146, 147, 160, 162, 166, 168, 185, 188, 209, 209, 240], "L": [60, 65, 71, 71, 75, 79, 81, 85, 86, 88, 90, 92, 115, 116, 118, 119, 124, 125, 129, 134, 136, 148, 150, 150, 151, 152, 154, 155, 158, 160, 161, 163, 165, 214, 216, 244], "A": [63, 63, 74, 74, 84, 93, 93, 93, 93, 96, 96, 99, 99, 99, 99, 117, 120, 130, 132, 134, 134, 142, 142, 148, 148, 151, 154, 157, 157, 162, 162, 166, 166, 214, 219, 244]}, "dispersion_cm-1": {"(ζ, 0, 0)": {"ζ = 0": [0, 0, 0, 91, 94, 94, 94, 98, 99, 99, 101, 101, 102, 105, 105, 112, 112, 119, 121, 127, 130, 130, 140, 140, 150, 150, 151, 153, 153, 159, 162, 166, 200, 208, 209, 240], "ζ = 1/4*": [27, 30, 48, 79, 80, 84, 84, 99, 101, 101, 103, 103, 107, 108, 110, 113, 114, 116, 119, 122, 124, 126, 134, 142, 143, 147, 148, 157, 161, 165, 166, 171, 197, 209, 209, 240], "ζ = 1/2": [55, 56, 56, 58, 64, 80, 88, 89, 104, 106, 106, 107, 109, 113, 113, 113, 113, 116, 116, 119, 120, 120, 121, 141, 145, 146, 147, 160, 162, 166, 168, 185, 188, 209, 209, 240]}, "(ζ, ζ, 0)": {"ζ = 0": [0, 0, 0, 91, 94, 94, 94, 98, 99, 99, 101, 101, 102, 105, 105, 112, 112, 119, 121, 127, 130, 130, 140, 140, 150, 150, 151, 153, 153, 159, 162, 166, 200, 208, 209, 240], "ζ = 1/3*": [52, 54, 54, 64, 65, 65, 104, 104, 105, 106, 106, 107, 111, 111, 112, 112, 112, 118, 118, 118, 118, 118, 119, 119, 142, 142, 147, 166, 166, 168, 180, 180, 182, 209, 209, 240], "ζ = 1/2": [55, 56, 56, 58, 64, 80, 88, 89, 104, 106, 106, 107, 109, 113, 113, 113, 113, 116, 116, 119, 120, 120, 121, 141, 145, 146, 147, 160, 162, 166, 168, 185, 188, 209, 209, 240]}, "(0, 0, ζ)": {"ζ = 0": [0, 0, 0, 91, 94, 94, 94, 98, 99, 99, 101, 101, 102, 105, 105, 112, 112, 119, 119, 130, 130, 140, 140, 150, 150, 151, 153, 153, 158, 159, 159, 166, 166, 208, 209, 240], "ζ = 1/4*": [37, 37, 55, 84, 93, 93, 95, 95, 97, 97, 98, 100, 100, 102, 102, 108, 115, 131, 131, 138, 138, 139, 139, 141, 145, 149, 157, 157, 158, 159, 159, 166, 166, 211, 214, 242], "ζ = 1/2": [63, 63, 74, 74, 84, 93, 93, 93, 93, 96, 96, 99, 99, 99, 99, 117, 120, 130, 132, 134, 134, 142, 142, 148, 148, 151, 154, 157, 157, 162, 162, 166, 166, 214, 219, 244]}}, "density_of_states": {"bin_width_cm-1": 20, "percent_of_modes": [0, 1, 4, 10, 16, 16, 15, 16, 12, 1, 6, 0, 2]}, "mean_frequency_cm-1": 126, "mean_frequency_by_element_cm-1": {"Sr": 118, "As": 135}, "debye_temperature_of_the_mean_frequency_K": 243, "widest_gap_cm-1": 21, "branch_groups": [{"branches": 33, "range_cm-1": [0, 200], "kinetic_energy_percent": {"Sr": 54, "As": 46}}, {"branches": 2, "range_cm-1": [208, 219], "kinetic_energy_percent": {"As": 95}}, {"branches": 1, "range_cm-1": [240, 244], "kinetic_energy_percent": {"As": 97}}], "zero_point_energy_meV_per_atom": 23.5, "vibrational_free_energy_meV_per_atom": {"50 K": 23, "100 K": 18, "200 K": -6, "298 K": -42, "600 K": -195, "1000 K": -458}, "vibrational_entropy_J_per_K_mol_atoms": {"50 K": 4.9, "100 K": 15.1, "200 K": 29.9, "298 K": 39.4, "600 K": 56.5, "1000 K": 69.2}, "isochoric_heat_capacity_J_per_K_mol_atoms": {"50 K": 10.1, "100 K": 18.9, "200 K": 23.1, "298 K": 24.1, "600 K": 24.7, "1000 K": 24.9}, "isochoric_specific_heat_at_298_K_J_per_g_K": 0.297, "mean_on_site_force_constant_N_per_m": {"Sr": 78, "As": 92}, "rms_displacement_along_one_axis_at_298_K_Å": {"Sr": 0.097, "As": 0.098}, "rms_displacement_along_one_axis_at_0_K_Å": {"Sr": 0.043, "As": 0.045}, "rms_displacement_by_axis_at_298_K_Å": {"Sr": {"c": 0.097, "perpendicular to c": 0.097}, "As": {"c": 0.094, "perpendicular to c": 0.101}}}, "structure": {"cell": {"a": 8.268, "c": 6.188}, "sites": [["Sr", "3f", 0.3116, 0, 0], ["Sr", "3g", 0.646, 0, 0.5], ["As", "2e", 0, 0, 0.298], ["As", "4h", "1/3", "2/3", 0.2076]], "relaxed_in": "r²SCAN+rVV10", "starting_structure": "a calculated one from the Materials Project"}, "ground_state": {"method": "r²SCAN+rVV10", "program": "dft", "energy_above_hull_meV_per_atom": 0, "magnetic_order": "none"}, "notes_on_the_results": {"notes": ["The optical frequencies at Γ are without the shift of the longitudinal modes, which takes none above the highest.", "The zone's boundary is listed only where a wave doubles the cell. The softest mode there has 52% of its kinetic energy on Sr and 48% on As, and moves the atoms mostly perpendicular to c.", "The remaining notes are on the crystal's structure and ground state.", "In r²SCAN+rVV10, a gap as narrow as this crystal's is often half the real one, or less."]}, "run_times": {"this_property": ["r²SCAN+rVV10 single point (12 atoms, 288 k-points): 50 s on 4 vCPUs (AMD EPYC).", "r²SCAN+rVV10 single point, 33 runs: from 32 s (12 atoms, 288 k-points) to 3.0 min (24 atoms, 144 k-points) on 16 vCPUs, summing to 47 min.", "r²SCAN DFPT permittivity and Born charges with their ground state (12 atoms, 80 k-points, 252-point k-mesh for the density and further k-points of its own for the field's response): 86 s on 16 vCPUs (AMD EPYC).", "phonopy, phonon spectrum and thermal properties from given force constants (12 atoms): 2 s on 4 vCPUs (AMD EPYC).", "phonopy, phonon density of states from given force constants (12 atoms): 2 s on 4 vCPUs (AMD EPYC).", "phonopy, phonon dispersion from given force constants (12 atoms): 2 s on 4 vCPUs (AMD EPYC).", "Together these used 13 vCPU-hours."]}}